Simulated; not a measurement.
{"material": "amorphous Ge₃₅Te₆₅", "family": "selector and phase-change alloys", "design": {"base": "Te", "second": "Ge", "second_percent": 35, "third": null, "third_percent": 0, "fourth": null, "fourth_percent": 0}, "nominal_atomic_percent": {"Ge": 35.0, "Te": 65.0}, "method": "One cell of this glass, which learned potentials quenched from the melt and DFT then relaxed. One cell's values scatter about the glass's. The melts were cooled under a load, which was chosen to bring six trial glasses near their measured densities. So fast a quench leaves more disorder than a real glass has, and the composition may really crystallise or unmix. VASP then calculated the cells in r²SCAN+rVV10 at one k-point, without spin. A cell counts as relaxed if no force is over 0.15 eV/Å. A learned potential proposes how the ions follow a strain or a field, and directions in which it slides are pinned. That can leave one cell's modulus a fifth too high. The moduli are Voigt's averages, an upper bound. Neighbours are counted within 0.4 Å of the sum of their covalent radii but not across four-membered rings, and their means are over the atoms. The mean bond length averages each kind of bond's median. The formation energy is from the elements' crystals and molecules, whose runs had their own cutoff and k-meshes, with no correction. The electrons' responses are plain r²SCAN's. The spectrum is of independent electrons on a finer mesh, with the empty bands raised by HSE06's shift. Tauc's line is fitted where α is 100,000 to 400,000 per cm. The index is at 1550 nm, from that spectrum alone. The index leaves out the defects' absorption, below the Tauc gap or under 0.25 eV in r²SCAN. A nearly gapless cell's index can be a fifth from the others'.", "check_against_measurements": {"summary": "Against measurements on chalcogenide films and glasses, this method's mean error, and its root-mean-square error in a change, were: density 3% low and 4% (32 cases, and 1 with no value); Young's modulus 14% low and 20% (32 cases); index 7% high and 11% (18 cases); dielectric constant κ 4% high and 24% (8 cases, and 2 with no value); Tauc gap 22% low and 29% (27 cases). Over amorphous materials of all sorts, they were 1% high and 2% for 50 bond lengths, and 1% high and 13% for 53 coordination numbers. Between like materials the Tauc gap did no better than predicting no change. There were too few cases to judge dielectric constant κ. No formation energy or thermal conductivity was compared.", "properties": {"density": {"bar": "met", "least_change_taken_as_resolved": "10%"}, "Young's modulus": {"bar": "missed, with an error in a change of 20%, against a bar of 13% and 44% for predicting no change", "least_change_taken_as_resolved": "22%"}, "refractive index": {"bar": "missed, with an error in a change of 11%, against a bar of 3.5% and 22% for predicting no change", "least_change_taken_as_resolved": "13%"}, "mean bond length": {"bar": "missed, with an error in a change of 2.7% among films, against a bar of 2% and 22% for predicting no change", "least_change_taken_as_resolved": "4%"}, "mean coordination number": {"bar": "missed, with an error in a change of 13% (15% among films), against a bar of 10% and 69% for predicting no change", "least_change_taken_as_resolved": "17%"}}, "failed": {"Tauc gap, between like materials": "an error in a change of 29%, against a bar of 9% and 24% for predicting no change"}}, "atoms_in_the_cell": {"Ge": 35, "Te": 65}, "density_g_per_cm3": 5.744, "youngs_modulus_gpa": 28.678, "mean_coordination": 2.82, "mean_bond_length_angstrom": 2.767, "formation_energy_ev_per_atom": 0.054, "refractive_index": 5.26, "bulk_modulus_gpa": 22.459, "shear_modulus_gpa": 11.14, "hse06_gap_between_levels_at_gamma_ev": 0.373, "failures": ["It gave no response to a field. Its gap in r²SCAN is under 0.25 eV, which is too narrow for a finite field."], "structure_from_the_learned_potential": {"cubic_cell_side_angstrom": 14.446, "positions_angstrom": {"Ge": [[8.463, 1.035, 6.451], [3.911, 9.005, 5.213], [2.319, 4.794, 0.731], [2.209, 0.886, 14.336], [11.055, 8.298, 1.23], [5.861, 7.559, 11.468], [3.538, 8.973, 9.069], [7.554, 11.381, 4.792], [0.709, 2.274, 7.308], [13.404, 3.523, 0.83], [14.372, 8.931, 7.153], [6.903, 0.836, 2.811], [10.284, 2.189, 14.215], [7.551, 7.758, 6.503], [4.062, 12.741, 3.698], [7.576, 4.469, 4.628], [0.698, 4.069, 4.377], [7.276, 8.025, 2.861], [5.41, 1.824, 9.257], [4.432, 1.868, 5.486], [9.157, 8.884, 12.204], [1.359, 1.027, 10.513], [6.235, 1.322, 13.1], [4.942, 4.485, 11.648], [13.148, 14.385, 13.777], [6.631, 12.058, 0.704], [8.445, 5.639, 10.023], [1.772, 8.188, 11.046], [12.27, 6.742, 10.263], [11.303, 3.998, 5.975], [7.221, 9.298, 8.425], [9.875, 13.105, 12.778], [3.888, 8.834, 0.972], [1.517, 11.968, 11.522], [12.528, 10.751, 12.38]], "Te": [[0.236, 6.287, 14.333], [3.141, 6.356, 2.708], [3.185, 13.94, 12.152], [9.289, 2.423, 4.212], [9.104, 8.993, 4.81], [1.146, 9.892, 13.08], [8.541, 5.612, 2.305], [5.421, 10.159, 3.013], [7.266, 13.322, 12.743], [1.982, 10.421, 3.946], [0.115, 2.318, 13.109], [4.774, 13.973, 1.339], [9.681, 8.046, 9.596], [2.497, 3.972, 6.279], [0.197, 6.488, 3.69], [11.798, 11.337, 4.176], [13.424, 2.226, 5.25], [9.0, 5.627, 6.893], [0.376, 5.858, 11.537], [13.634, 9.539, 9.623], [7.272, 2.531, 10.924], [1.761, 0.009, 7.988], [4.861, 10.717, 13.612], [12.237, 7.83, 6.213], [8.771, 11.409, 7.297], [13.013, 9.748, 2.151], [13.064, 5.588, 7.788], [13.743, 13.261, 11.238], [5.562, 6.675, 1.067], [10.205, 11.352, 10.925], [10.873, 13.919, 5.771], [7.784, 2.548, 0.387], [8.046, 13.601, 8.986], [0.114, 11.291, 6.049], [0.834, 12.97, 0.589], [8.733, 9.408, 0.985], [5.339, 3.048, 3.274], [2.147, 7.598, 7.152], [11.046, 4.668, 13.755], [2.241, 0.195, 4.462], [6.3, 3.017, 7.129], [3.244, 3.129, 9.892], [1.368, 2.78, 2.19], [10.784, 0.962, 11.945], [11.858, 0.114, 8.386], [0.021, 13.506, 3.142], [2.358, 11.438, 9.143], [7.749, 6.288, 12.713], [11.407, 12.026, 0.133], [4.149, 3.202, 13.968], [5.241, 13.694, 8.919], [12.269, 11.484, 8.062], [13.916, 3.062, 9.397], [10.963, 4.336, 10.982], [11.726, 8.032, 13.106], [3.616, 7.006, 12.651], [5.529, 6.678, 5.204], [6.291, 10.114, 11.198], [11.824, 1.282, 1.652], [6.097, 13.901, 5.195], [11.249, 6.114, 2.717], [9.428, 12.659, 3.235], [5.69, 6.527, 9.129], [5.017, 10.53, 7.068], [10.277, 2.506, 8.037]]}}, "structure_relaxed_by_dft": {"cubic_cell_side_angstrom": 14.632, "positions_angstrom": {"Ge": [[8.632, 1.255, 6.74], [4.115, 9.176, 5.491], [2.342, 5.003, 0.741], [2.148, 0.786, 14.517], [11.22, 8.431, 1.152], [5.904, 7.641, 11.67], [3.533, 9.176, 9.305], [7.792, 11.756, 4.588], [0.872, 2.315, 7.374], [13.584, 3.519, 0.821], [14.452, 9.042, 7.307], [7.053, 0.909, 2.967], [10.437, 2.121, 14.4], [7.802, 7.857, 6.497], [4.12, 12.939, 3.762], [7.678, 4.647, 4.766], [0.793, 4.155, 4.406], [7.469, 8.181, 2.767], [5.562, 1.877, 9.531], [4.506, 1.933, 5.62], [9.324, 8.917, 12.325], [1.46, 1.072, 10.616], [6.305, 1.376, 13.343], [5.005, 4.541, 11.935], [13.199, 14.506, 13.887], [6.612, 12.099, 0.69], [8.663, 5.624, 10.222], [1.527, 8.277, 11.043], [12.438, 6.691, 10.369], [11.618, 4.139, 6.154], [7.244, 8.962, 8.666], [9.903, 13.23, 12.938], [3.911, 9.17, 1.272], [1.48, 12.088, 11.639], [12.659, 10.968, 12.374]], "Te": [[0.109, 6.348, 14.489], [3.005, 6.624, 2.79], [3.148, 14.087, 12.29], [9.202, 2.427, 4.3], [9.288, 9.305, 4.89], [1.078, 9.935, 13.145], [8.607, 5.623, 2.377], [5.632, 10.356, 3.252], [7.263, 13.458, 13.019], [2.268, 10.976, 4.525], [0.062, 2.235, 13.29], [4.749, 13.983, 1.386], [10.028, 8.02, 9.74], [2.656, 4.054, 6.318], [0.248, 6.623, 3.776], [11.913, 11.755, 4.009], [13.732, 2.303, 5.346], [9.23, 5.7, 6.891], [0.347, 5.831, 11.775], [13.753, 9.33, 9.837], [7.431, 2.581, 11.212], [1.911, 0.058, 8.085], [4.733, 10.85, 13.752], [12.389, 7.865, 6.289], [8.93, 11.544, 7.063], [13.197, 9.849, 2.09], [13.336, 5.564, 7.865], [13.853, 13.378, 11.315], [5.626, 7.149, 1.035], [10.253, 11.532, 10.994], [10.87, 14.228, 5.507], [7.949, 2.467, 0.476], [8.285, 13.933, 8.995], [14.31, 11.469, 6.287], [0.702, 13.092, 0.546], [8.891, 9.556, 0.91], [5.376, 3.081, 3.371], [2.141, 7.836, 7.301], [11.217, 4.603, 13.917], [2.359, 0.25, 4.402], [6.487, 3.029, 7.361], [3.354, 3.188, 10.067], [1.465, 2.915, 2.201], [10.873, 0.888, 12.094], [11.838, 14.307, 8.197], [0.127, 13.652, 3.17], [2.252, 11.559, 9.24], [7.903, 6.368, 12.822], [11.537, 12.081, 0.012], [4.136, 3.281, 14.179], [5.489, 13.942, 9.079], [11.92, 11.373, 7.99], [14.23, 3.142, 9.446], [11.036, 4.283, 11.144], [11.847, 8.149, 13.202], [3.639, 6.938, 12.722], [5.754, 6.725, 5.298], [6.311, 10.214, 11.435], [11.956, 1.266, 1.695], [6.069, 13.914, 5.288], [11.274, 6.29, 2.709], [9.505, 13.018, 2.913], [5.785, 6.716, 9.229], [5.349, 10.547, 7.466], [10.61, 2.518, 8.128]]}}, "run_times": ["melt and quench on a learned NEP in LAMMPS, and an anneal on PET-MAD-S 1.6, 6 runs (100 atoms): 810 to 1,390 s each on 4 vCPUs (AMD EPYC, Intel Xeon).", "r²SCAN+rVV10 relaxation in VASP, 6 runs (100 atoms): 586 to 3,121 s each on 16 vCPUs (AMD EPYC, Intel Xeon).", "r²SCAN response to a field in VASP, 3 runs (100 atoms): 1,587 to 6,678 s each on 16 vCPUs (AMD EPYC, Intel Xeon).", "r²SCAN+rVV10 force constants in VASP, 3 runs (100 atoms): 569 to 1,177 s each on 16 vCPUs (AMD EPYC, Intel Xeon).", "r²SCAN+rVV10 elastic constants in VASP, 6 runs (100 atoms): 760 to 1,649 s each on 16 vCPUs (AMD EPYC, Intel Xeon).", "HSE06 levels in VASP, 4 runs (100 atoms): 173 to 236 s each on 16 vCPUs (AMD EPYC, Intel Xeon).", "r²SCAN optical spectrum in VASP, 4 runs (100 atoms): 423 to 481 s each on 16 vCPUs (AMD EPYC, Intel Xeon).", "r²SCAN response to a field in VASP, with no result: 64 s on 16 vCPUs (Intel Xeon)."]}